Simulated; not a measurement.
{"formula": "TiO2", "space_group": "I4_1/amd", "property": "point defect", "of": {"defect": "interstitial Ti"}, "method": {"name": "HSE06 supercell at one k-point, with the atoms relaxed from where r²SCAN left them after a search in PBEsol, and corrected for its size, with r²SCAN's changes of energy in a larger supercell of 144 atoms", "program": "VASP 6.6.1, with our DFT code for the band gap and the permittivities, and pydefect 0.10.1 for the correction", "known_error": "This sort of defect wasn't checked systematically, but donors' levels deeper than 0.1 eV were 0.3 eV from measured ones on average, and anion vacancies' 0.5 eV; those tests had no larger supercell and no relaxation in the hybrid."}, "notes": ["Charges from +4 to +2 were calculated, in a supercell of 72 atoms whose images lie 9.6 Å apart. There, at one mean-value k-point, away from Γ, VASP relaxed eight defect structures with PBEsol, and then, with r²SCAN, the best at each charge that the defect held. A relaxation stops, often at its first step in the second functional, once it is predicted to gain under 4 meV more in the first or 8 meV in the second, and that gain is counted. One that runs out of steps may have up to 50 meV left. The size correction (after Kumagai and Oba) uses a static permittivity of 27 to 57 by axis.", "Where Ti has a partly filled d or f shell, its levels are less sure, since its starting structures and spins are r²SCAN's, and a hybrid too can misplace such a shell.", "Only the nearest neighbours are listed, so longer bonds may be left out.", "In such a compound of Ti, HSE06's gap may be too wide as well as too narrow, and the levels' depths err with it.", "The remaining notes are on the crystal's structure and ground state.", "The gap in r²SCAN is typically 20 to 30% too narrow, by our tests."], "values": {"host_band_gap_eV": 3.67, "stable_charges": null, "transition_levels": [{"charges": "+4/+3", "above_valence_band_eV": null, "below_conduction_band_eV": null}, {"charges": "+3/+2", "above_valence_band_eV": null, "below_conduction_band_eV": null}, {"charges": "+2/+1", "above_valence_band_eV": null, "below_conduction_band_eV": null}, {"charges": "+1/0", "above_valence_band_eV": null, "below_conduction_band_eV": null}]}, "structure": {"origin_choice": 2, "cell": {"a": 3.778, "c": 9.583}, "sites": [["Ti", "4a", 0, 0.75, 0.125], ["O", "8e", 0, 0.25, 0.0823]], "relaxed_in": "r²SCAN", "starting_structure": "a measured one from the Crystallography Open Database"}, "ground_state": {"method": "r²SCAN", "program": "our DFT code", "energy_above_hull_meV_per_atom": 0, "magnetic_order": "none"}, "notes_on_the_results": {"notes": ["VASP then relaxed the perfect cell and four of the defect's structures in HSE06, on the same lattice. The perfect cell's atoms moved by up to 0.01 Å, which gained 0.03 eV, and the defect's structures were given the same moves beforehand. The valence-band top is the perfect cell's highest level, moved by r²SCAN's step from its k-point to the true top. The gap of 3.67 eV is HSE06's by our DFT code on r²SCAN's structure, plus the 0.03 eV by which relaxing widened it at the cell's k-point.", "With r²SCAN, VASP also relaxed the states that are stable or nearly so in a larger supercell, of 144 atoms whose images lie 12.2 Å apart, and corrected them likewise. That changed their energies by +0.11 eV at +4, +0.04 eV at +3 and 0.00 eV at +2. HSE06 wasn't run in that cell, and its energies at those charges are given the same changes.", "As the Fermi level rises through the gap, the defect's charge seems to go from +4 to +3, then +2, then +1, then 0. (+4/+3) isn't settled: at a charge of +3, the study in r²SCAN, with self-interaction taken out, traps its electron, and the hybrid binds it less than that study does, and by under 0.6 eV if at all, starting from a structure from that study. (+3/+2) isn't settled: at a charge of +3, the study in r²SCAN, with self-interaction taken out, traps its electron, and the hybrid binds it less than that study does, and by under 0.6 eV if at all, starting from a structure from that study. (+2/+1) isn't settled: at a charge of +2, a further electron may well be held like the one before it, but this method can't show by how much. (+1/0) isn't settled: at a charge of +1, a further electron may well be held like the one before it, but this method can't show by how much. It isn't known whether the defect can turn negative.", "Counting from the valence-band top, the study from r²SCAN's energies, in HSE06's gap of 3.64 eV on r²SCAN's structure, has (+4/+3) at 3.28 eV; (+3/+2) not settled; (+2/+1) not settled; (+1/0) not settled. That study's energy at a charge of +3 isn't plain r²SCAN's, whose self-interaction tends to spread a carrier. The trapped electron's energy is taken from its orbital, as calculated in the same structure without that carrier. Not all of that study's levels are settled.", "At a charge of +4, it has 5 O at 1.82 to 1.90 Å.", "At a charge of +2 it can rearrange, but the best such structure that was found misses being stable by 0.37 eV where it comes nearest: it has 5 O at 1.96 to 2.06 Å.", "The defect's own relaxation in HSE06 gained 0.03 eV at +4 and 0.04 eV at +2. With self-interaction taken out, the study in r²SCAN traps an electron 0.36 eV from the conduction-band bottom, at a charge of +3. Methods can differ by half an eV or more on such a carrier, even on one structure.", "These further numbers aren't settled. A state at a charge of +3 isn't counted, since a carrier is bound less than in r²SCAN with its self-interaction taken out. If it is counted, then by HSE06's own states, at +4, +3 and +2, (+4/+3) lies 0.21 eV below the conduction-band bottom, and (+3/+2) lies 0.33 eV inside the conduction band."]}, "run_times": {"this_property": ["Our DFT code, r²SCAN single point (6 atoms, 147 k-points): 3 s on 4 vCPUs (AMD EPYC).", "Our DFT code, HSE06 single point with band energies (6 atoms, 147 k-points, bands at 5 k-points): 23 s on 16 vCPUs (AMD EPYC).", "Our DFT code, r²SCAN single point with band energies (6 atoms, 243 k-points, bands at 4 k-points): 7 s on 4 vCPUs (AMD EPYC).", "Our DFT code, r²SCAN DFPT Γ-point phonons, permittivity and Born charges with their ground state (6 atoms, 200 k-points, further k-points of its own for the field's response): 23 s on 4 vCPUs (Intel Xeon).", "pydefect, finite-size charge corrections, 27 runs: 2 to 8 s each on 4 vCPUs, summing to 74 s.", "Its runs, timed or not, include those on the perfect crystal, and the semilocal search for the defect's structures."]}}